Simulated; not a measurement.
{"formula": "Ac(NO3)2Br", "space_group": "C2/c", "property": "effective masses", "method": {"name": "r²SCAN without spin–orbit coupling or phonons, as the bare bands' conductivity masses, averaged over each edge's carriers at 300 K", "program": "The DFT code and BoltzTraP2 26.3.1"}, "notes": ["A carrier's mass is the harmonic mean over directions.", "The distance to the next band is the least at one k-point, among the states within 0.1 eV of the edge.", "Spin–orbit coupling on its heavy atoms can change the masses markedly.", "Coordinates of k are in the reciprocal axes of the conventional cell.", "The remaining notes are on the crystal's structure and ground state.", "The gap in r²SCAN is typically 20 to 30% too narrow, by our tests.", "With spin–orbit coupling a gap in r²SCAN is usually too narrow, so it needn't be nearer the real one than the gap without."], "caution": "Some of these results are doubtful; see the notes after them.", "values": {"electron_mass_mₑ": 14, "electron_masses_by_direction_mₑ": {"along b": 8.2, "at 10° from [10−1]": 16, "at 9° from [101]": 32}, "electron_density_of_states_mass_mₑ": 16, "effective_density_of_conduction_states_at_300_K_per_cm3": 1.6e+21, "conduction_bottom_at": "near k = (0.23, 1, 0.38)", "distance_to_the_next_conduction_band_eV": 0.0, "hole_mass_mₑ": 10, "hole_masses_by_direction_mₑ": {"along b": 5.8, "at 3° from [10−1]": 11, "at 23° from [101]": 29}, "hole_density_of_states_mass_mₑ": 15, "effective_density_of_valence_states_at_300_K_per_cm3": 1.4e+21, "valence_top_at": "Γ", "distance_to_the_next_valence_band_eV": 0.0}, "structure": {"cell": {"a": 6.244, "b": 11.637, "c": 8.845, "beta": 95.24}, "sites": [["Ac", "4e", 0, 0.0899, 0.25], ["N", "8f", 0.2467, 0.3692, 0.3476], ["Br", "4e", 0, 0.6286, 0.25], ["O", "8f", 0.1323, 0.2904, 0.3843], ["O", "8f", 0.1538, 0.0667, 0.5508], ["O", "8f", 0.2287, 0.1077, 0.7871]], "relaxed_in": "r²SCAN", "starting_structure": "a calculated one from the Alexandria database"}, "ground_state": {"method": "r²SCAN", "program": "dft", "energy_above_hull_meV_per_atom": 16, "magnetic_order": "none"}, "notes_on_the_results": {"on_the_method": {"known_error": "We have no test on bands as narrow as its electrons' and holes', whose masses depend strongly on the functional, and whose real carriers often hop as small polarons."}}, "run_times": {"this_property": ["r²SCAN single point with band energies, 5 runs (20 atoms, 30 k-points): from 16 s (bands at 60 k-points) to 65 s (bands at 320 k-points) on 16 vCPUs, summing to 2.7 min.", "r²SCAN single point with band energies (20 atoms, 30 k-points, bands at 2 k-points): 38 s on 4 vCPUs (Intel Xeon).", "BoltzTraP2, band interpolation and Boltzmann transport (20 atoms, 8 bands, 380 irreducible k-points): 5 s on 4 vCPUs (AMD EPYC).", "Together these used 46 vCPU-minutes."]}}